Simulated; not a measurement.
{"formula": "RuP2", "space_group": "Pnnm", "property": "the gap in a hybrid whose exact exchange follows the crystal's screening at every distance", "method": {"name": "a range-separated dielectric-dependent hybrid, starting from the crystal as relaxed in r²SCAN", "program": "dft", "run_in": "DD-RSH-CAM with spin–orbit coupling", "in_general": "DD-RSH-CAM (Chen et al., 2018, Phys. Rev. Materials 2, 073803) has full exact exchange at short range, and at long range a share 1/ε∞, by r²SCAN. Elements beyond Ni bring spin–orbit coupling, except beside some lanthanides. Zero-point motion is omitted. On 37 semiconductors without O or Cu, at measured cells, its mean error was 0.16 eV, and plain HSE06's 0.22. Many oxides' gaps are 0.5 to 1 eV too wide. The DFT code gives the permittivity, the screening and the levels. Our own scripts fit the range, and find the band edges, taking levels between the k-mesh's points from a like hybrid of shorter range.", "caveats": ["Where a band edge is made of d levels whose shell isn't full, DD-RSH-CAM's gap can be far too wide: by 1 to 3 eV in the monoxides from MnO to NiO (Liu et al., 2020, J. Phys.: Condens. Matter 32, 015502). In our tests it is 0.7 eV too wide in TiO₂, whose shell is empty, and in LiCoO₂, whose cobalt has no moment, it is 6.5 eV where HSE06 gives 4.2."]}, "notes": ["The DFT code calculated the crystal as relaxed in r²SCAN, with no atom moved, and made its orbitals self-consistent in the dielectric-dependent hybrid DD-RSH-CAM. Here its share of exact exchange falls from 100% at short range to 5.7% at long range, and the rest is PBE's. The share is half way down when two electrons are 0.33 Å apart.", "Where a band edge is made of d levels whose shell isn't full, DD-RSH-CAM's gap can be far too wide: by 1 to 3 eV in the monoxides from MnO to NiO (Liu et al., 2020, J. Phys.: Condens. Matter 32, 015502). In our tests it is 0.7 eV too wide in TiO₂, whose shell is empty, and in LiCoO₂, whose cobalt has no moment, it is 6.5 eV where HSE06 gives 4.2."], "structure": {"cell": {"a": 5.116, "b": 5.902, "c": 2.896}, "sites": [["Ru", "2a", 0, 0, 0], ["P", "4g", 0.1628, 0.3736, 0]], "relaxed_in": "r²SCAN", "starting_structure": "a measured one from the Crystallography Open Database"}, "values": {"band_gap_by_DD-RSH-CAM_in_eV": 0.83, "excess_of_the_least_direct_gap_over_the_band_gap_by_DD-RSH-CAM_in_eV": 0.77, "electronic_permittivity_by_r²SCAN": 17.4, "inverse_range_of_the_screening_in_Å⁻¹": 1.46}, "notes_on_the_results": {"notes": ["The share at long range is the inverse of the electronic permittivity, which by perturbation theory in r²SCAN is 17.4, the mean of the principal values 15.1, 18.1 and 19.0.", "The inverse range, μ = 1.46 Å⁻¹, is fitted to the screening, as calculated at 368 wavevectors in the random-phase approximation on r²SCAN's bands.", "Band gap in DD-RSH-CAM, with spin–orbit coupling: 0.83 eV, indirect, from the zone-boundary point k = (0, 0.5, 0.5) to a point near k = (0, 0, 0.22). The least direct gap is 1.60 eV, at a point near k = (0, 0.27, 0.24). Without the coupling the band gap is the same. Here k is in the reciprocal axes of the conventional cell."]}, "run_times": {"this_calculation": ["r²SCAN DFPT permittivity and Born charges with their ground state (6 atoms, 270 k-points, further k-points of its own for the field's response): 14 s on 16 vCPUs (AMD EPYC).", "RPA@r²SCAN dielectric matrix at one q-point with its ground state (6 atoms, 4 k-points, 785 empty bands, 150 eV screening cutoff): 12 s on 4 vCPUs (Intel Xeon).", "DD-RSH-CAM single point (6 atoms, 250 k-points): 18 s on 16 vCPUs (AMD EPYC).", "DD-RSH-CAM's screened stand-in single point with band energies (6 atoms, 250 k-points, bands at 7 k-points): 3.1 min on 16 vCPUs (Intel Xeon).", "r²SCAN+SOC single point with band energies (6 atoms, 144 k-points, with a search for the band edges over many further k-points): 9 s on 16 vCPUs (AMD EPYC).", "DD-RSH-CAM+SOC single point (6 atoms, 250 k-points): 6.0 min on 16 vCPUs (Intel Xeon).", "DD-RSH-CAM's screened stand-in+SOC single point with band energies (6 atoms, 250 k-points, bands at 4 k-points): 5.5 min on 16 vCPUs (Intel Xeon).", "Together these used 4.1 vCPU-hours."]}}